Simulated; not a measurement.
{"material": "amorphous SiO₂/largely crystalline HfO₂ with an oxide layer of 50% Sr and 50% Y", "family": "dipole layers between amorphous silica and largely crystalline hafnia", "design": {"dopant": "Sr", "codopant": "Y", "share": 50}, "added_cations_1e14_per_cm2": {"Sr": 3.63, "Y": 3.63}, "method": "Learned potentials made this structure. NEP89 quenched the two films, and PET-MAD relaxed them, and then, with every mass set to 25 u, melted the middle of the stack at 5000 K, held it at 3200 K for 4.5 ps, cooled it to 1400 K in 9 ps and then to 100 K, and relaxed it. r²SCAN at 500 eV (PAW, Γ point, dipole correction) then relaxed it for up to 12 steps, towards 0.12 eV/Å. Atoms tagged 0 stayed where the potentials put them, and those tagged 2 moved as one body. The undoped stacks' and crystalline oxides' values were calculated beforehand in the DFT code, with the same PAW files. A threshold shift is the vacuum step of a blank, which is the same stack with a layer of HfO₂, less this stack's.", "check_against_measurements": "This method missed its check: for six elements, differences between mean shifts were 0.32 V off, where 0.25 was allowed and predicting no change gives 0.44. That supports a large change's direction, and not its size. The other quantities are unchecked. Measured with Sr alone, in other stacks: the most negative of five caps of unknown dose (Kirsch et al., Applied Physics Letters, 2008), whose shifts were 0.25 to 0.6 V in size (Sivasubramani et al., VLSI Symposium 2007). Measured with Y alone, in other stacks: −0.14 V for 0.1 nm of its oxide, and −0.22 V for 0.7 nm (Zheng et al., IEEE Transactions on Electron Devices, 2022).", "limits": "There is no silicon channel, gate metal or fixed charge, and the layer was put at the interface by hand. The potentials have no explicit long-range electrostatics. PET-MAD's energies favour large dipoles more than r²SCAN's do, so it probably exaggerates differences between layers. The slab's free faces can set its gap. The melt's height is fixed by an assumed volume for each oxide, which the added thickness mostly repeats.", "note": "This is one small glass. Its step scatters from glass to glass by 0.6 to 1.2 V, depending on the layer, so only the mean of many is a prediction. A state's shares are as the DFT code divides it among the atoms, and another division would give other shares.", "zero_of_the_shifts": "The blank only adds HfO₂ to HfO₂, which should shift nothing, yet its vacuum step lies 0.26 ± 0.05 V from that of the stack with no layer, for an unknown cause. So the zero of these shifts is unsure by about that much, and those from the blank were mostly more negative than the measured ones.", "threshold_shift_of_all_cells_V": {"mean": -0.611, "standard_error": 0.078, "cells": 128, "mean_from_the_stack_with_no_layer": -0.346}, "r2SCAN": {"vacuum_step_hafnia_less_silica_eV": -0.594, "slab_gap_eV": 4.154, "highest_filled_state_shares": {"O": 0.96, "Si": 0.0, "Hf": 0.04, "Y": 0.0, "Sr": 0.0}, "lowest_empty_state_shares": {"O": 0.52, "Si": 0.03, "Hf": 0.39, "Y": 0.03, "Sr": 0.03}, "threshold_shift_V": -1.051, "largest_force_left_eV_per_angstrom": 0.051, "dopants": {"Sr": {"effective_coordination_number": 5.54, "oxygen_bond_angstrom": 2.536, "share_of_its_oxygens_on_Si": 0.55, "share_of_its_oxygens_on_Hf": 0.59}, "Y": {"effective_coordination_number": 4.88, "oxygen_bond_angstrom": 2.248, "share_of_its_oxygens_on_Si": 0.39, "share_of_its_oxygens_on_Hf": 0.61}}, "Si_O_Si_bridges": 41, "oxygens_on_one_Si": 14, "O_O_bonds": 0}, "structure_from_the_learned_potentials": {"cell_angstrom": [10.5, 10.5, 29.0], "elements": "O Si Si O O Si Si O O Si O O Si O O O O O Si O O O O O O O O O Si O O Si O O O Si Si O O O Si O O O Si O O Si O O Si Si Si O Si O O O O Si O O Si Si Si O Si Si O O O O O O Hf O Hf Hf O O O O Hf Hf O Hf O O O O O O Hf Hf O O Hf Hf O O Hf O O Hf Hf O O O O Hf Hf O O Hf O O Hf O O O O O Hf O O Hf O Hf O Hf O O O O Hf O O O Hf O O O O Hf Y Y O O O Sr Y O Sr O O O Y O O Sr O Sr", "tags": "011101000001011010001111010101010000000011110111101000111001010111011001112211222121221112221211221122122221111211211122121212111222221211221121111111111111111111", "positions_angstrom": [[0.079, 10.281, 7.598], [9.127, 2.001, 10.744], [6.223, 2.275, 16.327], [3.872, 3.347, 10.864], [1.404, 2.57, 7.394], [6.762, 3.043, 9.057], [5.028, 10.358, 6.962], [2.867, 2.865, 5.284], [10.083, 4.404, 7.617], [9.795, 4.608, 6.006], [2.537, 8.238, 8.366], [5.841, 1.837, 9.596], [1.362, 2.436, 5.772], [7.747, 1.884, 16.867], [4.857, 0.054, 11.214], [9.0, 10.304, 5.439], [7.259, 8.99, 12.036], [5.268, 10.115, 8.541], [1.043, 3.939, 8.194], [8.203, 4.44, 5.655], [8.712, 9.432, 9.653], [5.23, 5.129, 12.065], [3.665, 8.101, 11.296], [1.139, 8.763, 10.225], [4.459, 1.349, 6.658], [9.817, 9.044, 12.102], [0.972, 0.906, 5.382], [4.879, 9.256, 13.548], [0.024, 10.211, 5.96], [2.021, 2.052, 11.999], [4.045, 9.175, 6.429], [4.749, 0.669, 9.698], [6.815, 3.069, 7.438], [0.403, 8.743, 5.439], [2.076, 5.134, 7.799], [9.358, 0.05, 8.65], [3.682, 5.298, 8.021], [0.218, 3.483, 5.245], [10.279, 6.094, 5.556], [7.656, 1.917, 5.319], [4.823, 4.674, 10.603], [1.321, 7.383, 12.492], [5.827, 1.595, 14.916], [5.204, 2.137, 17.568], [0.621, 7.326, 6.179], [3.905, 5.559, 9.602], [2.493, 9.766, 12.468], [4.13, 9.446, 12.159], [8.341, 0.771, 11.55], [2.228, 7.192, 5.968], [10.236, 7.702, 12.942], [4.264, 2.882, 6.13], [7.805, 0.562, 6.184], [8.265, 0.832, 7.729], [2.053, 8.47, 11.51], [6.119, 4.39, 9.658], [8.178, 2.922, 9.813], [6.435, 10.212, 6.18], [4.238, 3.925, 7.387], [5.345, 5.114, 16.041], [4.31, 6.599, 7.267], [0.991, 6.242, 9.966], [3.308, 7.849, 6.977], [2.53, 2.426, 10.537], [1.189, 7.566, 9.064], [10.023, 1.15, 9.678], [7.058, 3.302, 5.867], [8.518, 9.625, 11.29], [4.019, 4.453, 15.362], [5.545, 3.432, 5.25], [0.199, 7.421, 7.764], [1.402, 3.446, 9.765], [1.393, 8.065, 18.87], [1.91, 1.73, 18.779], [4.186, 3.816, 22.229], [0.304, 3.818, 23.703], [5.069, 5.647, 19.563], [0.79, 3.166, 19.536], [5.601, 5.57, 21.746], [3.072, 5.565, 21.941], [2.746, 0.314, 23.751], [1.678, 4.55, 13.46], [6.849, 2.065, 23.329], [1.932, 4.6, 15.374], [8.323, 5.566, 21.941], [6.85, 9.064, 23.329], [6.645, 4.023, 19.541], [2.177, 6.535, 16.245], [4.074, 7.284, 20.107], [7.995, 7.314, 23.753], [5.555, 3.818, 23.701], [5.599, 2.068, 21.744], [5.401, 2.305, 19.564], [1.601, 9.063, 23.331], [9.044, 0.431, 14.265], [9.846, 7.885, 17.281], [1.6, 5.564, 23.331], [4.187, 7.316, 22.23], [0.175, 4.922, 16.331], [7.003, 0.986, 19.59], [1.6, 2.065, 23.329], [0.304, 0.318, 23.702], [4.542, 0.305, 20.081], [9.438, 3.816, 22.229], [9.436, 7.317, 22.229], [0.304, 7.32, 23.705], [0.35, 2.069, 21.745], [8.517, 5.356, 17.708], [9.783, 0.267, 20.067], [6.372, 9.494, 19.762], [8.196, 5.394, 19.634], [3.073, 9.064, 21.941], [1.836, 2.571, 15.592], [8.999, 3.721, 16.52], [7.996, 0.314, 23.752], [10.037, 2.592, 17.924], [9.636, 9.527, 15.599], [6.538, 3.9, 16.057], [2.745, 7.312, 23.754], [3.072, 2.067, 21.94], [5.349, 8.95, 18.276], [8.322, 9.066, 21.941], [10.062, 8.827, 19.198], [2.746, 3.815, 23.755], [5.055, 5.581, 17.569], [9.436, 0.316, 22.228], [8.084, 9.427, 18.617], [8.722, 0.988, 18.534], [10.2, 10.476, 17.436], [4.185, 0.316, 22.228], [5.554, 0.32, 23.702], [0.351, 5.57, 21.747], [8.322, 2.067, 21.939], [5.554, 7.319, 23.704], [0.786, 6.441, 17.631], [0.351, 9.069, 21.745], [6.748, 6.829, 19.571], [6.0, 6.312, 15.219], [6.851, 5.564, 23.331], [5.601, 9.069, 21.746], [1.323, 4.871, 18.811], [9.435, 3.815, 20.152], [7.996, 3.814, 23.753], [1.521, 1.021, 16.928], [0.252, 1.799, 13.758], [3.303, 9.187, 19.03], [9.388, 7.163, 20.052], [2.791, 10.06, 17.076], [4.141, 3.82, 20.094], [2.614, 8.724, 15.016], [6.957, 10.401, 13.903], [9.885, 2.937, 11.797], [4.079, 3.068, 13.345], [9.49, 3.19, 14.759], [10.407, 8.034, 14.502], [7.69, 9.021, 15.341], [0.464, 4.981, 11.681], [9.402, 6.384, 12.554], [0.94, 0.071, 15.129], [6.723, 6.773, 13.007], [3.207, 1.246, 9.596], [7.117, 7.508, 17.108]]}, "structure_after_r2SCAN": {"cell_angstrom": [10.5, 10.5, 29.0], "elements": "O Si Si O O Si Si O O Si O O Si O O O O O Si O O O O O O O O O Si O O Si O O O Si Si O O O Si O O O Si O O Si O O Si Si Si O Si O O O O Si O O Si Si Si O Si Si O O O O O O Hf O Hf Hf O O O O Hf Hf O Hf O O O O O O Hf Hf O O Hf Hf O O Hf O O Hf Hf O O O O Hf Hf O O Hf O O Hf O O O O O Hf O O Hf O Hf O Hf O O O O Hf O O O Hf O O O O Hf Y Y O O O Sr Y O Sr O O O Y O O Sr O Sr", "tags": "011101000001011010001111010101010000000011110111101000111001010111011001112211222121221112221211221122122221111211211122121212111222221211221121111111111111111111", "positions_angstrom": [[0.079, 10.281, 7.598], [9.08, 2.05, 10.667], [5.973, 2.625, 16.103], [3.845, 3.371, 10.834], [1.404, 2.57, 7.394], [6.731, 3.084, 9.044], [5.028, 10.358, 6.962], [2.867, 2.865, 5.284], [10.083, 4.404, 7.617], [9.795, 4.608, 6.006], [2.537, 8.238, 8.366], [5.819, 1.869, 9.559], [1.362, 2.436, 5.772], [7.49, 2.245, 16.629], [4.827, 0.133, 11.188], [9.0, 10.304, 5.439], [7.14, 9.1, 11.954], [5.268, 10.115, 8.541], [1.043, 3.939, 8.194], [8.203, 4.44, 5.655], [8.659, 9.442, 9.612], [5.156, 5.182, 12.058], [3.587, 8.206, 11.28], [1.074, 8.838, 10.16], [4.459, 1.349, 6.658], [9.726, 9.204, 12.039], [0.972, 0.906, 5.382], [4.747, 9.446, 13.535], [0.024, 10.211, 5.96], [1.953, 2.141, 11.986], [4.045, 9.175, 6.429], [4.722, 0.71, 9.666], [6.815, 3.069, 7.438], [0.403, 8.743, 5.439], [2.076, 5.134, 7.799], [9.358, 0.05, 8.65], [3.682, 5.298, 8.021], [0.218, 3.483, 5.245], [10.279, 6.094, 5.556], [7.656, 1.917, 5.319], [4.786, 4.703, 10.599], [1.221, 7.543, 12.466], [5.597, 1.876, 14.72], [4.941, 2.527, 17.334], [0.621, 7.326, 6.179], [3.887, 5.591, 9.592], [2.4, 9.915, 12.37], [4.036, 9.57, 12.126], [8.211, 0.862, 11.429], [2.228, 7.192, 5.968], [10.134, 7.862, 12.878], [4.264, 2.882, 6.13], [7.805, 0.562, 6.184], [8.265, 0.832, 7.729], [1.975, 8.587, 11.468], [6.095, 4.424, 9.663], [8.18, 2.985, 9.718], [6.435, 10.212, 6.18], [4.238, 3.925, 7.387], [5.096, 5.46, 15.844], [4.31, 6.599, 7.267], [0.991, 6.296, 9.964], [3.308, 7.849, 6.977], [2.494, 2.465, 10.527], [1.178, 7.604, 9.054], [10.013, 1.158, 9.672], [7.058, 3.302, 5.867], [8.41, 9.715, 11.225], [3.76, 4.775, 15.222], [5.545, 3.432, 5.25], [0.199, 7.421, 7.764], [1.369, 3.468, 9.75], [1.116, 8.453, 18.68], [1.589, 2.008, 18.638], [3.867, 4.256, 21.986], [-0.015, 4.259, 23.461], [4.787, 6.056, 19.349], [0.468, 3.483, 19.345], [5.282, 6.011, 21.503], [2.753, 6.006, 21.698], [2.427, 0.754, 23.509], [1.502, 4.733, 13.348], [6.531, 2.505, 23.087], [1.69, 4.898, 15.264], [8.004, 6.006, 21.699], [6.532, 9.504, 23.087], [6.349, 4.446, 19.338], [1.955, 6.84, 16.138], [3.775, 7.694, 19.872], [7.676, 7.754, 23.51], [5.236, 4.259, 23.458], [5.28, 2.509, 21.501], [5.116, 2.723, 19.34], [1.282, 9.503, 23.088], [8.866, 0.726, 14.145], [9.594, 8.248, 17.104], [1.282, 6.005, 23.089], [3.868, 7.756, 21.988], [-0.084, 5.292, 16.149], [6.719, 1.398, 19.346], [1.281, 2.505, 23.087], [-0.014, 0.758, 23.46], [4.258, 0.738, 19.854], [9.119, 4.256, 21.987], [9.118, 7.757, 21.987], [-0.015, 7.76, 23.463], [0.031, 2.51, 21.503], [8.215, 5.738, 17.465], [9.483, 0.707, 19.842], [6.084, 9.908, 19.535], [7.907, 5.807, 19.391], [2.754, 9.505, 21.699], [1.597, 2.872, 15.48], [8.745, 4.093, 16.301], [7.677, 0.754, 23.509], [9.748, 2.954, 17.713], [9.465, 9.771, 15.448], [6.28, 4.246, 15.801], [2.426, 7.752, 23.511], [2.753, 2.507, 21.698], [5.06, 9.361, 18.062], [8.003, 9.506, 21.698], [9.797, 9.238, 19.007], [2.428, 4.255, 23.512], [4.816, 5.957, 17.358], [9.117, 0.756, 21.985], [7.802, 9.817, 18.391], [8.421, 1.35, 18.284], [9.954, 10.815, 17.251], [3.867, 0.756, 21.986], [5.235, 0.76, 23.459], [0.033, 6.01, 21.504], [8.004, 2.507, 21.697], [5.235, 7.759, 23.462], [0.526, 6.79, 17.48], [0.032, 9.509, 21.503], [6.459, 7.246, 19.348], [5.719, 6.67, 15.022], [6.532, 6.005, 23.088], [5.282, 9.509, 21.504], [1.041, 5.181, 18.614], [9.136, 4.235, 19.911], [7.678, 4.255, 23.511], [1.28, 1.313, 16.783], [0.082, 2.061, 13.682], [3.014, 9.583, 18.901], [9.094, 7.575, 19.818], [2.584, 10.399, 16.93], [3.842, 4.234, 19.848], [2.518, 8.996, 14.964], [6.8, 10.664, 13.735], [9.81, 3.015, 11.705], [3.865, 3.236, 13.338], [9.277, 3.538, 14.56], [10.247, 8.224, 14.427], [7.528, 9.283, 15.14], [0.292, 5.092, 11.619], [9.295, 6.554, 12.46], [0.772, 0.307, 14.984], [6.647, 6.895, 12.883], [3.175, 1.283, 9.573], [6.808, 7.888, 16.907]]}, "run_times": ["melt and quench of 2 cells with the learned potential PET-MAD, 64 runs (162 atoms): 1,998 to 7,492 s each on 4 vCPUs (AMD EPYC, Intel Xeon).", "r²SCAN relaxation, 128 runs (162 atoms): 122 to 1,138 s each on 16 vCPUs (AMD EPYC, Intel Xeon).", "HSE06 single point, 4 runs (162 atoms): 464 to 1,174 s each on 16 vCPUs (AMD EPYC, Intel Xeon)."]}